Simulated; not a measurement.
{"material": "amorphous Zr₆₃Al₃₇ oxide", "family": "amorphous high-κ oxides", "design": {"base": "Zr", "second": "Al", "second_percent": 37, "third": null, "third_percent": 0, "fourth": null, "fourth_percent": 0, "nitrogen": 0}, "nominal_atomic_percent": {"Al": 13.14, "O": 64.48, "Zr": 22.38}, "method": "The learned potential PET-MAD-S 1.6 cooled 6 melts of about 101 atoms (starting temperature 3300 to 4000 K) at 72 to 88 K/ps, with its pressure corrected to DFT's, to 45% of their starting temperature, and then to 300 K in a few ps. r²SCAN+rVV10 then relaxed each glass's atoms and volume at 0 K. Springs kept the hot anions from pairing. So fast a quench leaves more disorder than a real glass has, and the composition may really crystallise or unmix. VASP then calculated the cells in r²SCAN+rVV10 at one k-point, without spin. A cell counts as relaxed if no force is over 0.15 eV/Å. A learned potential proposes how the ions follow a strain or a field, and directions in which it slides are pinned. That can leave one cell's modulus a fifth too high. The moduli are Voigt's averages, an upper bound. Neighbours are counted within 1.32 times the cation's usual distance to its three nearest anions, and their means are over the cations. The mean bond length averages each kind of bond's median. The formation energy is from the elements' crystals and molecules, whose runs had their own cutoff and k-meshes, with no correction. The electrons' responses are plain r²SCAN's. The spectrum is of independent electrons on a finer mesh, with the empty bands raised by HSE06's shift. Tauc's line is fitted where α is 30,000 to 200,000 per cm, and no gap is given where it ends well below the cells' lowest transitions. The index is at 633 nm, from ε∞ in a finite field, with that spectrum's dispersion.", "check_against_measurements": {"summary": "Against measurements on dense films and bulk glasses of oxides and oxynitrides, this method's mean error, and its root-mean-square error in a change, were: density 1% low and 5% (45 cases); Young's modulus 18% low and 21% (29 cases); index 1% high and 3% (34 cases); dielectric constant κ 3% low and 37% (76 cases); Tauc gap 13% low and 23% (31 cases, and 1 with no value). Over amorphous materials of all sorts, they were 1% high and 2% for 50 bond lengths, and 1% high and 13% for 53 coordination numbers. No formation energy or thermal conductivity was compared.", "properties": {"density": {"bar": "met", "least_change_taken_as_resolved": "12%"}, "Young's modulus": {"bar": "missed, with an error in a change of 21% (23% among films), against a bar of 11% and 64% for predicting no change", "least_change_taken_as_resolved": "26%"}, "refractive index": {"bar": "missed, with an error in a change of 4.1% among films, against a bar of 3.5% and 19% for predicting no change", "least_change_taken_as_resolved": "7%"}, "dielectric constant κ": {"bar": "missed, with an error in a change of 37% (45% among films), against a bar of 15% and 90% for predicting no change", "least_change_taken_as_resolved": "57%"}, "Tauc gap": {"bar": "missed, with an error in a change of 23%, against a bar of 9% and 39% for predicting no change", "least_change_taken_as_resolved": "26%"}, "mean bond length": {"bar": "missed, with an error in a change of 2.7% among films, against a bar of 2% and 22% for predicting no change", "least_change_taken_as_resolved": "4%"}, "mean coordination number": {"bar": "missed, with an error in a change of 13% (15% among films), against a bar of 10% and 69% for predicting no change", "least_change_taken_as_resolved": "17%"}}}, "known_limit": "In the comparison with measurements, five of nine films with much La or Zr had a calculated κ of 1.6 to 1.8 times the measured one, though two of LaLuO₃ had a third too little. So a rise in κ that comes from adding either may not be real.", "density_g_per_cm3": {"mean": 4.76, "standard_error": 0.042, "cells": 6}, "youngs_modulus_gpa": {"mean": 128.607, "standard_error": 3.325, "cells": 5}, "refractive_index": {"mean": 2.02, "standard_error": 0.007, "cells": 4}, "static_dielectric_constant": {"mean": 18.253, "standard_error": 0.666, "cells": 4}, "tauc_gap_ev": {"mean": 5.35, "standard_error": 0.073, "cells": 4}, "mean_coordination": {"mean": 5.758, "standard_error": 0.066, "cells": 6}, "mean_bond_length_angstrom": {"mean": 2.033, "standard_error": 0.003, "cells": 6}, "formation_energy_ev_per_atom": {"mean": -3.508, "standard_error": 0.007, "cells": 6}, "reuss_lower_bound_on_youngs_modulus_gpa": 99.76, "neighbours": {"Al": {"O": {"number": 4.6, "median_distance_angstrom": 1.809}}, "O": {"Al": {"number": 0.944, "median_distance_angstrom": 1.809}, "Zr": {"number": 2.231, "median_distance_angstrom": 2.128}}, "Zr": {"O": {"number": 6.444, "median_distance_angstrom": 2.128}}}, "spectrum": {"note": "Near and below the gap it includes the defect states that so fast a quench leaves.", "photon_energy_ev": [4.4, 4.9, 5.4, 5.9, 6.4, 6.9, 7.4, 7.9, 8.4], "epsilon_2": [0.0, 0.002, 0.054, 0.502, 1.661, 3.156, 4.21, 4.638, 4.601]}, "notes_on_the_results": {"remarks": ["Cell 1 gave no elastic constants. They came out unstable, which this method's noise can cause.", "HSE06's highest filled and lowest empty levels at Γ, which may be a defect's, lie 4.58, 5.23, 5.33, 5.17 eV apart in the cells. It puts the six levels on each side of the gap 1.17 eV further apart, on average, than r²SCAN does.", "Tauc's line is fitted to the cells' mean r²SCAN spectrum of independent electrons, raised by that much, where α is 30,000 to 200,000 cm⁻¹. α first reaches 10,000 cm⁻¹ at 5.50 eV and 100,000 cm⁻¹ at 6.10 eV.", "The cells' own indices are 2.037, 2.026, 2.008, 2.008, and those cells' mean density is 4.710 g/cm³."]}, "run_times": ["melt and quench on the learned potential PET-MAD-S 1.6 (with VASP's single points, to correct its pressure), 6 runs (96 to 104 atoms): 3,573 to 8,776 s each on 4 vCPUs (AMD EPYC, Intel Xeon).", "r²SCAN+rVV10 relaxation in VASP, 6 runs (96 to 104 atoms): 202 to 732 s each on 16 vCPUs (AMD EPYC, Intel Xeon).", "r²SCAN response to a field in VASP, 4 runs (96 to 104 atoms): 701 to 1,409 s each on 16 vCPUs (AMD EPYC, Intel Xeon).", "r²SCAN+rVV10 force constants in VASP, 4 runs (96 to 104 atoms): 381 to 858 s each on 16 vCPUs (AMD EPYC, Intel Xeon).", "r²SCAN+rVV10 elastic constants in VASP, with no result: 1,328 s on 16 vCPUs (AMD EPYC).", "HSE06 levels in VASP, 4 runs (96 to 104 atoms): 124 to 295 s each on 16 vCPUs (AMD EPYC, Intel Xeon).", "r²SCAN optical spectrum in VASP, 4 runs (96 to 104 atoms): 446 to 793 s each on 16 vCPUs (AMD EPYC, Intel Xeon).", "r²SCAN+rVV10 elastic constants in VASP, 5 runs (96 to 104 atoms): 562 to 901 s each on 16 vCPUs (AMD EPYC, Intel Xeon)."]}